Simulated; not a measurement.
{"formula": "Ca2Ge", "space_group": "Pnma", "property": "point defect", "of": {"defect": "N on Ge's site"}, "method": {"name": "DD-RSH-CAM supercell at one k-point, with the atoms held where r²SCAN left them after a search in PBEsol, and corrected for its size", "program": "VASP 6.6.1, with our DFT code for the band gap and the permittivities, our DFT code for the step to the valence-band top, and pydefect 0.10.1 for the correction", "known_error": "Seventeen donors' levels were 0.19 eV from measured ones on average, but the six deeper than 0.1 eV were 0.4 off and the worst 1.7. Any check of this hybrid's levels against measurement, here or in the notes, used r²SCAN's step from the supercell's highest filled level to the valence-band top. None was repeated with the hybrid's own step, which is used here. That step is calculated in our DFT code, and is taken to be the same in VASP."}, "notes": ["Charges from +1 to −3 were calculated, in a supercell of 48 atoms whose images lie 11.8 Å apart. There, at one mean-value k-point, away from Γ, VASP relaxed 20 defect structures with PBEsol, and then, with r²SCAN, the best at each charge that the defect held. A relaxation stops, often at its first step in the second functional, once it is predicted to gain under 4 meV more in the first or 8 meV in the second, and that gain is counted. One that runs out of steps may have up to 50 meV left. The size correction (after Kumagai and Oba) uses a static permittivity of 23 to 27 by axis.", "Only the nearest neighbours are listed, so longer bonds may be left out."], "caution": "Some of these results are doubtful; see the notes after them.", "values": {"host_band_gap_eV": 0.69, "stable_charges": [1, 0], "transition_levels": [{"charges": "+1/0", "above_valence_band_eV": 0.47, "below_conduction_band_eV": 0.22}]}, "structure": {"cell": {"a": 7.654, "b": 4.832, "c": 9.015}, "sites": [["Ca", "4c", 0.0188, 0.25, 0.1768], ["Ca", "4c", 0.1531, 0.25, 0.5757], ["Ge", "4c", 0.2536, 0.25, 0.8966]], "relaxed_in": "r²SCAN", "starting_structure": "a calculated one from the Materials Project"}, "ground_state": {"method": "r²SCAN", "program": "our DFT code", "energy_above_hull_meV_per_atom": 0, "magnetic_order": "none"}, "notes_on_the_results": {"notes": ["VASP then ran DD-RSH-CAM on four of the defect's structures and on the perfect cell, with the atoms held. Those are the states that were stable in r²SCAN or might become so, and the hybrid hasn't tested any other charge. The valence-band top is the perfect cell's highest level, moved by DD-RSH-CAM's own step from its k-point to the true top, and the gap of 0.7 eV is DD-RSH-CAM's by our DFT code. The step from the perfect cell's highest filled level to the valence-band top is 0.17 eV, by two DD-RSH-CAM runs in our DFT code on r²SCAN's structures: the perfect supercell at its one k-point, and the crystal's own cell on a k-mesh. Having only one k-point shifts that level, usually downwards through the exact exchange, and counting the step from it cancels that error. DD-RSH-CAM's share of exact exchange falls from 100% at short range to 8% at long range, which is the inverse of the crystal's electronic permittivity, and is half way between at 0.4 Å.", "As the Fermi level rises through the gap, the defect's charge goes from +1 to 0. (+1/0) lies 0.47 eV above the valence-band top and 0.22 eV below the conduction-band bottom. No negative state was found to be stable in the gap (though the crossing (0/−1) lies only 0.14 eV inside the conduction band).", "Counting from the valence-band top, the study from r²SCAN's energies, in HSE06's gap of 0.7 eV, has (+1/0) at 0.44 eV. That puts (+1/0) 0.30 eV below HSE06's conduction-band bottom.", "At a charge of +1, it has 5 Ca at 2.31 to 2.39 Å, where Ge had 9 Ca at 2.99 to 3.58 Å (of which 5 Ca are now 4.62 to 4.71 Å away), and lies 1.7 Å off the site. At a charge of 0, with one unpaired electron and 35% of the atoms' spin on one N, it has 5 Ca at 2.30 to 2.35 Å, where Ge had 9 Ca at 2.99 to 3.58 Å (of which 5 Ca are now 4.68 to 4.86 Å away), and lies 1.9 Å off the site.", "Another form of this crystal is 1 meV per atom lower, so this one may be unstable to a distortion that this supercell can't hold.", "The remaining notes are on the crystal's structure and ground state.", "At its size, the gap in r²SCAN is typically 20 to 40% too narrow, by our tests, and can be under half the real one."]}, "run_times": {"this_property": ["Our DFT code, r²SCAN DFPT permittivity and Born charges with their ground state (12 atoms, 120 k-points, further k-points of its own for the field's response): 92 s on 16 vCPUs (Intel Xeon).", "Our DFT code, RPA@r²SCAN dielectric matrix at one q-point with its ground state (12 atoms, 2 k-points, 1,391 empty bands, 150 eV screening cutoff): 53 s on 16 vCPUs (Intel Xeon).", "Our DFT code, DD-RSH-CAM single point (12 atoms, 54 k-points): 85 s on 16 vCPUs (Intel Xeon).", "Our DFT code, DD-RSH-CAM's screened stand-in single point with band energies (12 atoms, 54 k-points, bands at 3 k-points): 3.0 min on 16 vCPUs (AMD EPYC).", "Our DFT code, r²SCAN single point (12 atoms, 45 k-points): 9 s on 4 vCPUs (AMD EPYC).", "Our DFT code, HSE06 single point with band energies (12 atoms, 54 k-points, bands at 3 k-points): 2.9 min on 16 vCPUs (AMD EPYC).", "Our DFT code, r²SCAN single point with band energies (12 atoms, 72 k-points, bands at 4 k-points): 10 s on 4 vCPUs (AMD EPYC).", "Our DFT code, r²SCAN DFPT Γ-point phonons, permittivity and Born charges with their ground state (12 atoms, 120 k-points, further k-points of its own for the field's response): 1.8 min on 16 vCPUs (AMD EPYC).", "pydefect, finite-size charge corrections, 24 runs: 2 s each on 4 vCPUs (AMD EPYC), summing to 48 s.", "Our DFT code, DD-RSH-CAM single point of the perfect supercell for the step to the valence-band top (48 atoms, 1 k-point): 13 s on 16 vCPUs (Intel Xeon).", "Our DFT code, DD-RSH-CAM single point with band edges for the step to the valence-band top (12 atoms, 60 k-points): 16 s on 16 vCPUs (Intel Xeon).", "Its runs, timed or not, include those on the perfect crystal, and the semilocal search for the defect's structures."]}}